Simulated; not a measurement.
{"formula": "V3S", "space_group": "P4_2/nbc", "property": "dilute substitutional solute", "of": {"solute": "Mg", "on_the_site_of": "V"}, "method": {"name": "r²SCAN supercell, relaxed in a fixed cell and corrected for its strain", "program": "dft", "known_error": "In pure non-magnetic metals, plain r²SCAN missed 22 measured heats of solution by 0.13 eV on average and up to 0.5, 32 changes of volume by 0.6 Å³ and up to 3.8, with transition metals' the worst, and 18 bindings with a vacancy by 0.07 eV and up to 0.2, and all three heats at saturation were 0.3 to 0.7 eV too high; no compound was checked."}, "notes": ["One atom of Mg took the place of one of V in a supercell of 96 atoms that repeats every 9.3 Å, and the atoms were relaxed in the fixed cell. Each of three unlike sites was calculated.", "An element's sites are numbered in the order in which the structure lists them."], "values": {"replaces": "V", "site": ["V", "8j", 0.0471, 0.0471, 0.25], "heat_of_solution_from_its_element_eV": 1.48, "chemical_potential_of_the_replaced_atom_for_that_heat_from_its_element_eV": 0.0, "heat_of_solution_at_saturation_eV": 2.19, "change_of_volume_Å3_per_solute_atom": 4.1}, "structure": {"origin_choice": 2, "cell": {"a": 9.277, "c": 4.624}, "sites": [["V", "8h", 0.6026, 0.25, 0], ["V", "8j", 0.0471, 0.0471, 0.25], ["V", "8j", 0.6603, 0.6603, 0.25], ["S", "8i", 0.541, 0.25, 0.5]], "relaxed_in": "r²SCAN", "starting_structure": "a calculated one from the Materials Project"}, "ground_state": {"method": "r²SCAN", "program": "dft", "energy_above_hull_meV_per_atom": 32, "magnetic_order": "none"}, "notes_on_the_results": {"notes": ["Its heat of solution on V2 is 1.48 eV, counted from hcp Mg (space group P6_3/mmc). By these energies the host lies above a mixture of other phases, and so can't grow in equilibrium. The conditions that those would set stand in for its growth, with a chemical potential, counted from the element at 0 K, of 0.00 eV for V. The heat would be 1.61 eV on V1 and 1.92 eV on V3. At saturation the heat on V2 is 2.19 eV, with chemical potentials, counted from the elements at 0 K, of −0.72 eV for Mg and 0.00 eV for V, in equilibrium with solid VS from the Materials Project and solid MgS from the Materials Project. The higher the heat at saturation, the less dissolves there. The other elements' sites weren't calculated, and may be cheaper. The host lies 32 meV per atom above its competing phases of other formulas, and is taken as level with them for the chemical potentials, which is a convention: setting them by the host and some of those phases could move a heat by many times that much.", "With the Mg on V2, relaxing moves the nearest atoms: 2 S by 0.08 Å outwards; 7 V by 0.04 Å outwards on average. The Mg stays on the site, and as nearest neighbours has 2 S at 2.43 Å and 7 V at 2.67 to 2.76 Å. By the cell's stress and the host's bulk modulus, each atom of Mg would swell the crystal by 4.1 Å³, or 33% of a mean atom's volume. This state has no moments, and no run started with one on the solute.", "On V1 the Mg would change the volume by +5.3 Å³, and has 4 S at 2.46 Å and 5 V at 2.70 to 2.79 Å. On V3 it would change the volume by +5.0 Å³, and has 2 S at 2.44 Å and 12 V at 2.51 to 2.92 Å.", "No site between the atoms was calculated. Each cell was relaxed again after the Mg had been pushed 0.3 Å off its place, so that no symmetry could hold it. That gained no more than 0.02 eV. A lower form may still have been missed. Zero-point motion and the entropy of vibrations are left out."]}, "run_times": {"this_property": ["Choice of a supercell: 3 s on 16 vCPUs (AMD EPYC).", "r²SCAN single point (32 atoms, 450 k-points): 31 s on 16 vCPUs (AMD EPYC).", "r²SCAN single point, 8 runs: from 27 s (32 atoms, 450 k-points) to 6.3 min (96 atoms, 150 k-points) on 16 vCPUs (AMD EPYC), summing to 28 min.", "r²SCAN relaxation in a fixed cell, 9 runs (96 atoms, 18 k-points): from 88 s (4 steps) to 3.3 min (7 steps) on 16 vCPUs (AMD EPYC), summing to 20 min.", "Together these used 13 vCPU-hours.", "Its runs, timed or not, include those on the perfect crystal, but not any shared ones behind its elements' energies and its competing phases."]}}